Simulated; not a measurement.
{"property": "capture of carriers at a defect's level", "host": "β-Ga₂O₃", "formula": "Ga2O3", "space_group": "C2/m", "defect": "Ge on a site of Ga next to N on a site of O", "symbol": "Ge_Ga–N_O", "level": "(+1/0)", "lies_on": "site 1 of Ga's 2 kinds (4 O at a mean 1.84 Å in the crystal) and site 2 of O's 3 kinds (4 Ga at a mean 2.01 Å in the crystal)", "method": "Every value is calculated by DFT, and not measured, in our plane-wave PAW DFT code. Each is under its method's name: the screened hybrid HSE06; DD-r²SCAN, which is r²SCAN with a share of 1/ε∞ = 0.265 of unscreened exact exchange; the middle-range hybrid HISS; or plain r²SCAN, whose gap is too narrow. The cell has 170 sites, on r²SCAN's lattice, with one mean-value k-point and smooth cutoffs centred on 510 eV (HSE06 and HISS) and 540 eV (DD-r²SCAN and r²SCAN). Each charge's start came from a search of many sites, shapes and spins in r²SCAN and HSE06, on an earlier build. HSE06 relaxed those starts. To find two states that a downhill path joins, one charge's structure is then given the other charge and relaxed. Each method relaxed both states at those spins, and followed each along the line through the minima, with closed shells kept unpolarised. Lower electronic states were searched for at both minima's structures, and not at the other points. The points take a looser SCF tolerance than the default, which moved a test's energy by under 0.2 meV. Where the carrier leaves its orbital on the defect, the difference of the two curves is extended as a straight line. Levels have Kumagai and Oba's correction (Phys. Rev. B 89, 195205), and count from that method's own band edges. The ions beyond the cell are added, as a second vibration that a point charge displaces, to the relaxation energies, Huang–Rhys factors, light, barriers and cross-sections. Cross-sections follow Alkauskas, Yan and Van de Walle (Phys. Rev. B 90, 075202), on each method's anharmonic curves. All take HSE06's electron–phonon coupling with the bands within 26 meV of the edge, uncorrected for the cell's charge, and a point charge's Sommerfeld factor at HSE06's harmonic mean mass. That analysis is by our own code. There is no spin–orbit coupling, dispersion term, vibrational entropy or narrowing of the gap by vibrations.", "lab_check": {"result": "This kind missed most of the marks that were set before it was compared with measurements. Only its levels passed. The figures are HSE06's, mostly for Si, Ge and GaN, and no gate oxide or silicon nitride was checked.", "levels": "Passed in HSE06 and DD-r²SCAN, and missed in the other two. 55 of 57 were found, and missed by 0.13 eV on average (10% of the gap), and by up to 0.67. DD-r²SCAN's missed by 0.13, HISS's by 0.18 and r²SCAN's by 0.28. Differences within a host missed by 0.14 eV, which is 90% of their mean size, though those over 0.2 eV had the right sign in 93% of pairs. The only three in oxides (Ga₂O₃ and ZnO) were all about 0.4 eV too shallow (34 to 71% of their depth). HSE06's gaps of GaN and AlN are 8% too narrow, and the other hybrids' 5 to 16% too wide. Oxides' gaps may be further off.", "relaxation_energies": "Missed. 20 were too large by 0.17 eV on average (53% of the measured mean), as an offset and not a factor, and the other hybrids' were larger still. In GaN about 0.07 eV of that comes from how the measured ones are defined. Changes within a host were good to 28%, and those over 0.1 eV had the right sign in 96% of pairs. Ten phonon energies were 37% too low, largely as they leave out the ions beyond the cell.", "light": "Missed. All 16 energies were too low, by 0.45 eV on average (17%; DD-r²SCAN's missed by 12% and HISS's by 11%) and by up to 1.3 in ZnO, though changes over 0.2 eV within a host all had the right sign. Ten widths in GaN were within 11% on average, but their order was unreliable.", "cross_sections": "Missed badly. 30 of 44 got a value. The 16 that release under three times their relaxation energy were off by a median factor of 10, and by up to 10⁵. The other 14 were off by a median factor of about 6,000, and by up to 10¹⁰ or more, nearly all too low, as were all 7 at attractive centres.", "barriers": "Missed. The cross-sections' own had a value for only 11, which missed by 0.02 eV on average, or as much as their size. Of the 16 classical barriers on the curves, 8 were under 0.1 eV, and the rest were 0.12 to 2.3 eV. So a high barrier or a small cross-section here doesn't show that the real capture is slow."}, "known_error": "A random sample, of 69 levels of 25 defects, was repeated in HSE06 in a cell about twice as large, at one k-point. In gaps over 2 eV the levels moved by 0.3% of the gap on average, the relaxation energies by 1.5% of their mean and the barriers by 5% of theirs. In narrower gaps those were 1.3%, 7% and 27%, the last mostly in a few cases. Cross-sections typically moved under twofold, but at worst by over 10⁵ (in Ge). By the later, fuller set of those repeats, about one in nine distances between the minima, and one in seven Huang–Rhys factors, moved by 10% or more. Searching 26 crossings in all coordinates changed their barriers by about 20% of their mean, and lowered 5 by over 0.1 eV. In a small cell, VASP's HSE06 repeated 172 sums of the two relaxation energies to 0.3% of their mean in the wider gaps, and to 0.5% in the narrower. In one more it ended in another electronic state, and was 55% higher. A barrier that rests on an extended curve is rough. Searching 61 defects again, with three times the random moves, found a lower state at 7 of their 183 stable charges (4%).", "definitions": "Q is the mass-weighted distance along the straight line from the higher charge's minimum (x = 0) to the lower's (x = 1). A charge's relaxation energy is its energy at the other's structure above its own minimum. Its phonon energy is from the cell's curvature along Q about that minimum, and its Huang–Rhys factor counts the phonons in its relaxation. A barrier on the curves is the least classical energy at which the two states meet, with the carrier at its band's edge. Tunnelling or a crossing off the line can make a real activation energy far lower, and a repulsive centre's field adds to it. Marcus's is (released − λ)²/4λ, for the mean relaxation energy λ, where the two are within twofold. A capture is inverted if it releases more than the final charge's relaxation energy. Light's energies are vertical ones, between the level and that band's edge. They're given where they lie in the gap and both charges keep the carrier on the defect, and don't show that it glows. A width is at half height, for a Gaussian. It takes one vibration along the line for all those in the cell, and so is narrower than they would give wherever soft and stiff ones both take part. A cross-section is for direct capture by many phonons alone, into one final structure, and is the coefficient over √(3kT/m), with the density-of-states mass. It leaves out capture through excited or hydrogen-like states, other vibrations, Auger capture and light, so a real one can be far larger. The carrier is taken to be in its band, though many oxides trap holes by themselves. A host's atom between the sites, with an empty site beside it, has sometimes just swung aside by about 1 Å, with its bonds whole. A small v is a vacancy.", "notes_with_values_in_HSE06_unless_they_name_another_method": ["In this host HSE06 traps a hole with no defect, about 0.24 eV from its band's edge. So a defect binds one only by as much as its level is deeper than that.", "Some of these results are doubtful; see the notes after them."], "band_gap_eV": {"HSE06": 4.21, "DD-r²SCAN": 5.54, "HISS": 5.39, "r²SCAN": 3.02}, "level_above_valence_band_eV": {"HSE06": 1.02, "DD-r²SCAN": 1.81, "HISS": 1.67, "r²SCAN": 0.29}, "distance_between_the_minima_u½Å": {"HSE06": 2.84, "DD-r²SCAN": 3.03, "HISS": 3.15, "r²SCAN": 2.48}, "longest_move_of_an_atom_Å": {"HSE06": 0.21, "DD-r²SCAN": 0.23, "HISS": 0.24, "r²SCAN": 0.18}, "part_of_each_relaxation_energy_from_ions_beyond_the_cell_eV": 0.3, "states": [{"charge": 1, "net_spin_μB": 1, "structure_in_HSE06": "One Ge lies on a 4-fold site of Ga, with 3 O at 1.75 to 1.77 Å and 1 N at 1.83 Å. One N lies on a 4-fold site of O, with 1 Ge at 1.83 Å, 3 Ga at 2.09 to 2.29 Å and 1 O at 2.63 Å. Those two atoms are 1.83 Å apart.", "relaxation_is_a_rough_one_from_an_extended_curve_in": "r²SCAN", "relaxation_energy_eV": {"HSE06": 1.07, "DD-r²SCAN": 1.26, "HISS": 1.32, "r²SCAN": 0.87}, "phonon_energy_meV": {"HSE06": 29, "DD-r²SCAN": 30, "HISS": 30, "r²SCAN": 28}, "Huang_Rhys_factor": {"HSE06": 31.0, "DD-r²SCAN": 36.0, "HISS": 38.0, "r²SCAN": 25.0}}, {"charge": 0, "net_spin_μB": 0, "structure_in_HSE06": "One Ge lies on a 4-fold site of Ga, with 3 O at 1.78 to 1.79 Å and 1 N at 1.79 Å. One N lies on a 4-fold site of O, with 1 Ge at 1.79 Å and 3 Ga at 1.97 to 2.03 Å. Those two atoms are 1.79 Å apart.", "relaxation_energy_eV": {"HSE06": 1.38, "DD-r²SCAN": 1.54, "HISS": 1.62, "r²SCAN": 1.14}, "phonon_energy_meV": {"HSE06": 37, "DD-r²SCAN": 38, "HISS": 38, "r²SCAN": 36}, "Huang_Rhys_factor": {"HSE06": 33.0, "DD-r²SCAN": 37.0, "HISS": 38.0, "r²SCAN": 27.0}}], "electron_capture": {"reaction": "Ge_Ga–N_O(+1) + e⁻ → Ge_Ga–N_O(0)", "centre": "attractive", "energy_released_eV": {"HSE06": 3.19, "DD-r²SCAN": 3.73, "HISS": 3.72, "r²SCAN": 2.73}, "Marcus's_barrier_eV": {"HSE06": 0.78, "DD-r²SCAN": 0.97, "HISS": 0.86, "r²SCAN": 0.74}, "emitted_light_eV": {"HSE06": 1.81, "DD-r²SCAN": 2.19, "HISS": 2.1, "r²SCAN": 1.59}, "its_width_at_0_K_eV": {"HSE06": 0.57, "DD-r²SCAN": 0.59, "HISS": 0.59, "r²SCAN": 0.55}, "absorbed_light_that_frees_the_carrier_eV": {"DD-r²SCAN": 4.99, "HISS": 5.04}, "doubts_on_the_cross_section": "With the coupling at Ge_Ga–N_O(+1) instead, HSE06 gives 1.8e-21 cm². An attractive centre often captures much faster through its hydrogen-like states.", "direct_multiphonon_cross_section_at_300_K_cm²": {"HSE06": 2.1e-23, "DD-r²SCAN": "under 1e-24", "HISS": "under 1e-24", "r²SCAN": 2.3e-22}, "in_HSE06": {"coupling_eV_per_u½Å": 0.0006, "coupling_taken_at": "Ge_Ga–N_O(0)", "Sommerfeld_factor_at_300_K": 7.7, "coefficient_at_300_K_cm³_per_s": 4.6e-16, "cross_section_cm²": {"150 K": 1.2e-24, "450 K": 2.6e-22}, "its_activation_energy_near_300_K_eV": 0.15}}, "hole_capture": {"reaction": "Ge_Ga–N_O(0) + h⁺ → Ge_Ga–N_O(+1)", "centre": "neutral", "energy_released_eV": {"HSE06": 1.02, "DD-r²SCAN": 1.81, "HISS": 1.67, "r²SCAN": 0.29}, "barrier_rests_on_an_extended_curve_in": "DD-r²SCAN, HISS and r²SCAN", "barrier_on_the_curves_eV": {"HSE06": 0.0, "DD-r²SCAN": 0.06, "HISS": 0.02}, "Marcus's_barrier_eV": {"HSE06": 0.01, "DD-r²SCAN": 0.03, "HISS": 0.01, "r²SCAN": 0.13}, "emitted_light_eV": {"DD-r²SCAN": 0.55, "HISS": 0.35}, "absorbed_light_that_frees_the_carrier_eV": {"HSE06": 2.4, "DD-r²SCAN": 3.35, "HISS": 3.29, "r²SCAN": 1.43}, "doubts_on_the_cross_section": "A value over 1.1e-14 cm² passes what s-wave scattering allows at 300 K, so it only shows that the capture is very fast.", "direct_multiphonon_cross_section_at_300_K_cm²": {"HSE06": 1.5e-14, "DD-r²SCAN": 3.1e-15, "HISS": 1e-14, "r²SCAN": 2e-16}, "its_range_among_the_hybrids_in_decades": 0.7, "in_HSE06": {"coupling_eV_per_u½Å": 0.02, "coupling_taken_at": "Ge_Ga–N_O(+1)", "Sommerfeld_factor_at_300_K": 1.0, "coefficient_at_300_K_cm³_per_s": 8.8e-08, "cross_section_cm²": {"150 K": 2.3e-14, "450 K": 1.1e-14}, "its_activation_energy_near_300_K_eV": -0.02}}, "agreement_between_methods": {"the_level_lies": {"in the gap's lower half": "HSE06, DD-r²SCAN, HISS and r²SCAN"}, "the_lower_barrier_on_the_curves_is": {"the hole's": "HSE06, DD-r²SCAN, HISS and r²SCAN"}, "the_electron's_capture_is": {"inverted": "HSE06, DD-r²SCAN, HISS and r²SCAN"}, "the_hole's_capture_is": {"not inverted": "HSE06 and r²SCAN", "inverted": "DD-r²SCAN and HISS"}, "range_of_λ_among_the_hybrids_as_percent_of_its_mean": 18}, "atoms_in_HSE06": {"orbital_that_takes_the_carrier": "By Löwdin's projections at x = 0.5 and one k-point, which can make like atoms differ, it has 60% on N1 (mostly p), 5% on O7 (mostly p) and 5% on O8 (mostly p), and 3% on the half of the atoms that is furthest from the defect.", "bonds_and_near_distances_that_change_most_Å_from_+1_to_0": ["Ga3–N1 2.295 → 1.973", "Ga3–O5 2.034 → 2.125", "Ga3–O9 1.873 → 1.963", "Ga3–O6 2.034 → 2.123", "Ga2–N1 2.100 → 2.026", "Ga1–N1 2.094 → 2.027"], "columns": "atom | place at x = 0, in Å from the defect's middle | move to x = 1, in Å | moments at x = 0 and 1, in μB | Bader charges likewise", "nearest_atoms": ["Ge1 | 0.62 0.00 -0.67 | -0.10 0.00 0.08 | 0.04 0.00 | 2.42 2.40", "N1 | -0.62 0.00 0.67 | -0.14 0.00 -0.02 | 0.69 0.00 | -1.22 -1.65", "O1 | 0.15 0.00 -2.35 | 0.00 0.00 0.03 | 0.00 0.00 | -1.32 -1.34", "O2 | 1.56 -1.47 -0.40 | -0.03 0.02 0.02 | 0.01 0.00 | -1.33 -1.33", "O3 | 1.56 1.48 -0.40 | -0.03 -0.01 0.01 | 0.01 0.00 | -1.32 -1.33", "Ga1 | -0.93 -1.53 2.07 | 0.01 0.05 -0.04 | 0.01 0.00 | 2.02 2.01", "Ga2 | -0.93 1.53 2.07 | 0.02 -0.05 -0.04 | 0.01 0.00 | 2.02 2.01", "Ga3 | -2.82 0.00 -0.01 | 0.21 0.00 -0.03 | 0.04 0.00 | 2.02 2.00", "O4 | -1.26 0.00 3.22 | -0.03 0.00 0.03 | 0.02 0.00 | -1.33 -1.34", "O5 | -2.83 -1.49 1.38 | -0.01 -0.07 0.01 | 0.01 0.00 | -1.34 -1.35", "O6 | -2.84 1.49 1.38 | -0.01 0.07 0.00 | 0.01 0.00 | -1.34 -1.35", "O7 | -2.31 -1.48 -1.15 | -0.02 -0.07 -0.05 | 0.04 0.00 | -1.32 -1.35", "O8 | -2.31 1.49 -1.15 | -0.02 0.06 -0.05 | 0.04 0.00 | -1.32 -1.35", "O9 | -4.66 0.00 -0.37 | 0.11 0.00 0.01 | 0.00 0.00 | -1.34 -1.33"]}, "curves_in_HSE06": {"columns": "x | Q in u½Å | the cell's energy in eV above its own minimum, of Ge_Ga–N_O(+1) | of Ge_Ga–N_O(0). Brackets mark a point that the curve leaves out, as one charge's electrons are changing their state there or before it, and a dash one that wasn't obtained.", "points": ["-1.79 | -5.07 | 2.599 | 6.645", "-1.31 | -3.72 | 1.400 | 4.834", "-0.86 | -2.44 | 0.601 | 3.307", "-0.42 | -1.18 | 0.141 | 2.043", "0.00 | 0.00 | 0.000 | 1.086", "0.25 | 0.71 | 0.050 | 0.638", "0.50 | 1.42 | 0.200 | 0.297", "0.75 | 2.13 | 0.446 | 0.078", "1.00 | 2.84 | 0.778 | 0.000", "1.34 | 3.80 | (1.256) | 0.165", "1.64 | 4.64 | – | 0.631", "1.92 | 5.45 | – | 1.435", "2.20 | 6.23 | – | 2.644"]}, "host_crystal": {"primitive_cell_Å": ["0.0000 3.0398 0.0000", "-1.3888 0.0000 5.6410", "6.1283 -1.5199 0.0022"], "supercell_matrix": [[-2, -2, -1], [-4, 1, 0], [1, -1, -2]], "nearest_image_Å": 12.6, "means_over_directions_in_r²SCAN": {"optical_permittivity": 3.78, "static_permittivity": 11.0, "mean_longitudinal_optical_phonon_meV": 80}, "masses_of_one_band_and_valley_in_HSE06": {"electron": {"density_of_states": 0.27, "harmonic_mean": 0.27}, "hole": {"density_of_states": 3.7, "harmonic_mean": 3.6}}}, "notes_on_the_results": {"notes_with_values_in_HSE06_unless_they_name_another_method": ["This Ge_Ga–N_O(+1) lies 0.75 eV above the lowest that was found at that charge, which lies on site 1 of Ga's 2 kinds (4 O at a mean 1.84 Å in the crystal) and site 3 of O's 3 kinds (3 Ga at a mean 1.87 Å in the crystal). The level between the two charges' lowest states, which needs a change of site, is at 1.77 eV from the valence band's edge.", "In DD-r²SCAN and HISS the carrier changes its orbital on the defect between the minima. The curves keep to one orbital, so barriers beyond that change are less sure."]}, "run_times": ["HSE06 relaxation and search for lower electronic states in our DFT code, 4 runs (170 atoms): 21 to 43 s each on one H100.", "HSE06 in our DFT code: both charges' relaxations, the points of both curves, and the searches for lower electronic states (170 atoms): 237 s on one H100.", "HSE06 relaxation of the perfect supercell, and band edges in the primitive cell, in our DFT code (170 atoms): 19 s on one H200.", "HSE06 electron–phonon couplings with the band edges in our DFT code (170 atoms): 164 s on one H100.", "DD-r²SCAN in our DFT code: both charges' relaxations, the points of both curves, and the searches for lower electronic states (170 atoms): 349 s on one H100.", "DD-r²SCAN relaxation of the perfect supercell, and band edges in the primitive cell, in our DFT code (170 atoms): 17 s on one H200.", "HISS in our DFT code: both charges' relaxations, the points of both curves, and the searches for lower electronic states (170 atoms): 331 s on one H100.", "HISS relaxation of the perfect supercell, and band edges in the primitive cell, in our DFT code (170 atoms): 51 s on one H200.", "r²SCAN in our DFT code: both charges' relaxations, the points of both curves, and the searches for lower electronic states (170 atoms): 1,096 s on 32 vCPUs (AMD EPYC 9755).", "r²SCAN relaxation of the perfect supercell, and band edges in the primitive cell, in our DFT code (170 atoms): 20 s on 32 vCPUs (AMD EPYC)."]}